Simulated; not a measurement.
{"series": "Mo(C6H6)2* → Mo(cyclo[CCHCHCHCHCH])(C6H6)* + H* (C6H6 is benzene, C6H6) on tetragonal MoSi₂(112)", "what_changes": "the layer that covers the face", "about": "These values are gathered from the members' own records, and the series may have further members that aren't given here. A pair of members is compared in the methods that have both. The methods disagree on it if two put it in opposite orders, each by more than any stated margin, and it's otherwise too close to tell if one is within that margin. Signs are counted likewise. A percentage is null where the mean size is within the margin. Agreement between methods doesn't show that they're right.", "quantities": [{"quantity": "the top above the free molecule, in eV", "methods_and_checks": ["Plane-wave PAW DFT. rev-vdW-DF2 made the structures and vibrations, from starts that learned potentials proposed, and r²SCAN+rVV10, optB88-vdW and RPBE are single points on those structures. optB88-vdW is close kin to rev-vdW-DF2, so their agreement shows little. RPBE has no dispersion, so it binds large fragments too weakly, to the slab and to each other. A star marks what is adsorbed. Energies are electronic, with no zero-point energy unless they say so. PET-MAD ran with D3 dispersion. A covered cell keeps its whole layer, and no barrier to getting through that is counted. Against 15 barriers of small molecules on Ru, Rh, Ir and NiAl, derived from measurements (three are those of functionals that match molecular beams, one of them RPBE), the mean absolute error was 0.41 eV (46% of the mean size) in rev-vdW-DF2, 0.50 (55%) in r²SCAN+rVV10, 0.35 (39%) in optB88-vdW and 0.16 (18%) in RPBE. On average rev-vdW-DF2 put the 7 from the gas 0.56 eV (77%) too low, the 5 splittings on the surface 0.29 eV (31%) too low and the 3 recombinations 0.28 eV (22%) too high. In rev-vdW-DF2, 29 differences between them of over 0.2 eV (0.87 on average) were 58% off, and 86% had the right sign. So rev-vdW-DF2 missed our pass mark (0.2 eV and 25%, with differences under 50% off and 85% right in sign). RPBE met it. Trends between faces are barely tested. No measured case had a halogen, a precursor or a large ligand, or was on Mo or a silicide. That check is of clean faces. Among spectators only two values were checked, water's binding among O on Ru and CO's barrier to burning among O on Rh (with 0.44 of a layer, against the measured 0.5), and the mean absolute error was 0.18 eV (20% of the mean size) in rev-vdW-DF2, 0.33 (37%) in r²SCAN+rVV10, 0.18 (21%) in optB88-vdW and 0.27 (30%) in RPBE. These are too few for a pass."], "members": [{"member": "C6H6*, 2 in the cell, or 1.2 a nm² (C6H6 is benzene, C6H6)", "note": "Its own record lists doubts.", "rev-vdW-DF2": 0.13, "r²SCAN+rVV10": 0.04, "optB88-vdW": -0.01, "RPBE": 1.83}, {"member": "N(CH3)2*, 6 in the cell, or 3.6 a nm²", "note": "Its own record lists doubts.", "rev-vdW-DF2": 0.78, "r²SCAN+rVV10": 0.45, "optB88-vdW": 0.6, "RPBE": 3.56}, {"member": "H*, 8 in the cell, or 4.8 a nm²", "note": "Its own record lists doubts.", "r²SCAN+rVV10": 0.12, "optB88-vdW": 0.04, "RPBE": 1.82}, {"member": "I*, 8 in the cell, or 4.8 a nm²", "note": "On the lowest proposed path DFT couldn't converge this step's saddle, so the barrier is only an estimate, which may be too high or too low. Its own record lists doubts. ", "r²SCAN+rVV10": -0.27, "optB88-vdW": -0.01, "RPBE": 2.81}, {"member": "Cl*, 10 in the cell, or 6.1 a nm²", "note": "On the lowest proposed path DFT couldn't converge this step's saddle, so the barrier is only an estimate, which may be too high or too low. Its own record lists doubts. ", "rev-vdW-DF2": 0.01, "r²SCAN+rVV10": -0.16, "optB88-vdW": -0.22, "RPBE": 2.56}, {"member": "Si*, 26 in the cell, or 15.7 a nm²", "note": "On the lowest proposed path DFT found no saddle, and its start relaxed straight to the products. Its own record lists doubts. ", "r²SCAN+rVV10": -1.22, "optB88-vdW": -1.66, "RPBE": 0.18}, {"member": "Mo*, 32 in the cell, or 19.4 a nm²", "note": "Its own record lists doubts.", "rev-vdW-DF2": -5.97, "r²SCAN+rVV10": -6.56, "optB88-vdW": -5.72, "RPBE": -3.0}]}]}